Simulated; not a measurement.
{"formula": "La2O2(O2)", "space_group": "C2/m", "property": "Seebeck coefficient against doping and temperature", "of": {"carriers": "holes"}, "method": {"name": "Boltzmann equation at a constant relaxation time, on HSE06's bands with spin–orbit coupling, as our own script fitted them to its levels and r²SCAN's", "program": "The DFT code and BoltzTraP2 26.3.1", "known_error": "In our only tests with gaps over 1 eV in r²SCAN, on three oxides and TiCoSb, whose gaps reach 2.2 eV, it fell short of all 14 measured coefficients, typically by a third."}, "notes": ["BoltzTraP2 interpolated the bands from 474 k-points that symmetry leaves distinct, and misses further points near the edges by about 1 meV.", "Each mass is that of one parabolic band with as many holes and the same conductivity or Seebeck coefficient.", "The values without an axis are for grains of all orientations side by side. In so low a symmetry the axes are the conductivity's principal ones, which are found anew at each doping and temperature.", "While one sign of carrier conducts, the coefficient depends on how the relaxation time changes with energy, and not on its length. The second set of values has scattering in proportion to the density of states, which in doped crystals missed measurements by more, nearly always falling short, and sometimes had the wrong sign.", "Doping only moves the Fermi level in the static crystal's bands, which is crude at 10²¹ per cm³. Phonon drag and polarons are left out, and whether the crystal can be so doped or so heated isn't calculated.", "The remaining notes are on the crystal's structure and ground state.", "The gap in r²SCAN is typically 20 to 30% too narrow, by our tests."], "caution": "Some of these results are doubtful; see the notes after them.", "values": {"net_doping_per_cm3": [1e+18, 1e+19, 1e+20, 1e+21], "seebeck_coefficient_microvolt_per_K": {"300 K": [651, 453, 264, 135], "600 K": [783, 585, 389, 208], "900 K": [836, 638, 440, 246]}, "seebeck_coefficient_with_scattering_by_density_of_states_microvolt_per_K": {"300 K": [569, 371, 179, 34], "600 K": [681, 482, 287, 114], "900 K": [752, 554, 357, 171]}, "seebeck_coefficient_by_axis_microvolt_per_K": {"best conducting": {"300 K": [634, 437, 246, 104], "600 K": [752, 554, 358, 234], "900 K": [855, 657, 459, 264]}, "second": {"300 K": [641, 444, 254, 137], "600 K": [796, 598, 404, 179], "900 K": [814, 616, 418, 228]}, "third": {"300 K": [803, 606, 415, 202], "600 K": [826, 627, 426, 209], "900 K": [836, 637, 439, 241]}}, "conductivity_over_relaxation_time_1e18_per_ohm_m_s": {"300 K": [0.014, 0.14, 1.4, 12], "600 K": [0.011, 0.11, 1.1, 9.9], "900 K": [0.0086, 0.086, 0.86, 8.1]}, "conductivity_over_relaxation_time_by_axis_1e18_per_ohm_m_s": {"best conducting": {"300 K": [0.023, 0.23, 2.2, 15], "600 K": [0.014, 0.14, 1.4, 12], "900 K": [0.011, 0.11, 1.1, 11]}, "second": {"300 K": [0.017, 0.17, 1.7, 13], "600 K": [0.013, 0.13, 1.2, 11], "900 K": [0.0096, 0.096, 0.95, 8.6]}, "third": {"300 K": [0.0035, 0.035, 0.38, 6.7], "600 K": [0.0064, 0.064, 0.64, 6.3], "900 K": [0.0054, 0.054, 0.54, 5.1]}}, "fermi_level_below_the_valence_band_top_eV": {"300 K": [-0.13, -0.07, 0.0, 0.09], "600 K": [-0.33, -0.21, -0.09, 0.04], "900 K": [-0.57, -0.39, -0.21, -0.02]}, "conductivity_mass_in_electron_masses": {"300 K": [2.0, 2.0, 2.0, 2.4], "600 K": [2.6, 2.6, 2.6, 2.8], "900 K": [3.3, 3.3, 3.3, 3.5]}, "seebeck_mass_in_electron_masses": {"300 K": [3.4, 3.4, 3.5, 5.3], "600 K": [4.7, 4.7, 4.8, 5.1], "900 K": [4.7, 4.7, 4.7, 4.7]}, "highest_power_factor_over_relaxation_time_1e10_W_per_m_K2_s": {"300 K": 21, "600 K": 43, "900 K": 49}, "doping_at_that_power_factor_per_cm3": {"300 K": 1e+21, "600 K": 1e+21, "900 K": 1e+21}, "seebeck_coefficient_at_that_power_factor_microvolt_per_K": {"300 K": 135, "600 K": 208, "900 K": 246}, "gap_of_these_bands_eV": 4.51}, "structure": {"cell": {"a": 6.339, "b": 4.373, "c": 6.587, "beta": 93.94}, "sites": [["La", "4i", 0.1978, 0, 0.7335], ["O", "4g", 0, 0.3312, 0], ["O", "4i", 0.1787, 0, 0.3673]], "relaxed_in": "r²SCAN", "starting_structure": "a calculated one from the Alexandria database"}, "ground_state": {"method": "r²SCAN", "program": "dft", "energy_above_hull_meV_per_atom": 37, "magnetic_order": "none"}, "notes_on_the_results": {"notes": ["The bands are r²SCAN's, corrected by a fit to HSE06's own levels at 68 k-points. Near the edges the fit misses a point that is left out of it by about 8 meV, on average.", "The bands have a gap of 4.51 eV, against a gap of 3.22 eV in r²SCAN with spin–orbit coupling. HSE06 places f bands only roughly, so these results would be unreliable if the narrow f bands of La lay near a band edge, which this calculation doesn't tell.", "Within 0.3 eV of their top, the valence bands have maxima at the zone-boundary point k = (1, 0, 0) (one valley), at a point near k = (0, 0.26, 0) (2 valleys, 0.09 eV lower) and at a point near k = (1, 0.22, −0.08) (2 valleys, 0.29 eV lower). Here k is in the reciprocal axes of the conventional cell. Valleys with a barrier of under 15 meV between them count as one.", "The highest power factor is sought among the dopings of 10¹⁷ to 10²¹ per cm³ that give the coefficient the carriers' own sign, and leave the Fermi level within 0.5 eV of the gap. At 300, 600 and 900 K it is still rising at one of those limits.", "The remaining notes are on the crystal's structure and ground state.", "The crystal lies 37 meV per atom above another structure of this formula, one built by analogy with a form of NdO₂, in space group C2/m too but with its atoms arranged differently."]}, "run_times": {"this_property": ["r²SCAN+SOC single point with band energies, 5 runs (6 atoms, 108 k-points): from 8 s (bands at 54 k-points) to 14 s (bands at 151 k-points) on 16 vCPUs (AMD EPYC), summing to 57 s.", "r²SCAN+SOC single point with band energies (6 atoms, 108 k-points, bands at 20 k-points): 13 s on 4 vCPUs (AMD EPYC).", "Gaussian-process model of a hybrid's correction to the bands, 3 runs: 2 s each on 4 vCPUs (AMD EPYC), summing to 6 s.", "HSE06+SOC single point with band energies, 2 runs (6 atoms, 63 k-points, light settings): 25 s (bands at 20 k-points) and 26 s (bands at 28 k-points) on 16 vCPUs (AMD EPYC).", "BoltzTraP2, band interpolation and Boltzmann transport (6 atoms, 7 bands, 474 irreducible k-points): 12 s on 4 vCPUs (AMD EPYC).", "BoltzTraP2, band interpolation and search for valleys (6 atoms, 7 bands, 474 irreducible k-points): 8 s on 4 vCPUs (AMD EPYC).", "Together these used 31 vCPU-minutes."]}}